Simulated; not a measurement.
{"formula": "Ca2CrMoO6", "space_group": "P2_1/c", "property": "relaxed structure and formation energy", "method": {"name": "r²SCAN+U (U = 1 eV on Cr and 2.7 eV on Mo)", "program": "dft", "known_error": "On oxides and halides with a U in our tests, it missed measured formation enthalpies by 0.03 eV per atom and volumes by 1% on average. Its competing phases and elements may have used any of our builds. Put on one zero, their energies agreed within 0.13 meV per atom in nine of ten, but about one magnetic run in fifty ended in another state."}, "notes": ["The hull is built from a list of measured and predicted phases of these elements, in the same method. Most of those were relaxed by a learned potential and then loosely by DFT, which in a few left the potential's cell as it was.", "The energies of the metals with a U, and of O₂, F₂ and Cl₂, each have a shift that is fitted to measured formation enthalpies.", "A label such as O1 counts that element's sites, in the structure's order.", "The formation energy is relative to fcc Ca, Cr's fitted energy, Mo's fitted energy and O₂'s fitted energy.", "Our list of phases has no other structure of this formula, so none was compared.", "The gap in r²SCAN+U may be too narrow, but a U on Mo or W can also open a gap in a crystal that is really a metal.", "r²SCAN+U can choose the wrong magnetic order, or give one to a crystal that really has none."], "caution": "Some of these results are doubtful; see the notes after them.", "structure": {"cell": {"a": 5.396, "b": 5.543, "c": 9.267, "beta": 125.45}, "sites": [["Ca", "4e", 0.2342, 0.0482, 0.7493], ["Cr", "2a", 0, 0, 0], ["Mo", "2d", 0.5, 0, 0.5], ["O", "4e", 0.16, 0.2082, 0.4565], ["O", "4e", 0.2485, 0.7067, 0.4556], ["O", "4e", 0.3369, 0.0205, 0.2547]], "relaxed_in": "r²SCAN+U (U = 1 eV on Cr and 2.7 eV on Mo)", "before_relaxation": {"source": "a calculated one from the Alexandria database", "space_group": "P2_1/c", "cell": {"a": 5.425, "b": 5.594, "c": 9.502, "beta": 124.73}, "sites": [["Ca", "4e", 0.2388, 0.049, 0.749], ["Cr", "2a", 0, 0, 0], ["Mo", "2d", 0.5, 0, 0.5], ["O", "4e", 0.1672, 0.2025, 0.456], ["O", "4e", 0.2443, 0.7058, 0.4478], ["O", "4e", 0.3412, 0.034, 0.2501]]}}, "values": {"formation_energy_eV_per_atom": -2.732, "energy_above_hull_meV_per_atom": 4, "band_gap_eV": 0.92, "gap_is_direct": false, "least_direct_gap_eV": 0.96, "density_g_per_cm3": 4.77, "volume_Å3_per_atom": 11.29, "magnetic_order": "antiferromagnetic", "kind_of_order_is_decided_in_this_method": true, "net_moment_μB_per_formula_unit": 0.0, "dimensions_of_bonding": 3, "is_polar": false, "nearest_neighbours_Å": {"Mo–O": 1.91, "Cr–O": 1.98, "Ca–O": 2.34}, "neighbours": {"Ca": "8 O at 2.34 to 2.68 Å [1 more O at 3.08 Å]", "Cr": "6 O at 1.98 Å [CrO₆ octahedron]", "Mo": "6 O (2 at 1.91 and 4 at 2.00 Å) [MoO₆ octahedron]", "O1": "1 Cr at 1.98 Å, 1 Mo at 2.00 Å (Cr–O–Mo 152°) and 3 Ca (1 at 2.34, 1 at 2.56 and 1 at 2.65 Å)", "O2": "1 Cr at 1.98 Å, 1 Mo at 2.00 Å (Cr–O–Mo 153°) and 3 Ca (1 at 2.34, 1 at 2.55 and 1 at 2.68 Å)", "O3": "1 Mo at 1.91 Å, 1 Cr at 1.98 Å (Mo–O–Cr 153°) and 2 Ca at 2.37 and 2.45 Å"}, "shortest_distances_of_other_pairs_Å": {"Ca–Cr": 3.13, "Ca–Mo": 3.14, "Ca–Ca": 3.76, "Cr–Mo": 3.77}, "lowest_mixture_of_other_formulas": [{"formula": "CaCr2O4", "space_group": "Pnma", "share_of_atoms": 0.35, "formation_energy_eV_per_atom": -2.708, "structure_is_from": "the Materials Project"}, {"formula": "Ca3MoO6", "space_group": "R-3", "share_of_atoms": 0.25, "formation_energy_eV_per_atom": -2.917, "structure_is_from": "Alexandria"}, {"formula": "CaMoO3", "space_group": "P2_1/c", "share_of_atoms": 0.25, "formation_energy_eV_per_atom": -2.637, "structure_is_from": "the Materials Project"}, {"formula": "CaMoO4", "space_group": "I4_1/a", "share_of_atoms": 0.15, "formation_energy_eV_per_atom": -2.662, "structure_is_from": "the Materials Project"}], "energy_above_that_mixture_meV_per_atom": 4}, "notes_on_the_results": {"notes": ["A learned potential took the first steps in at least one of the crystal's relaxations, and DFT finished the one that gave this structure. The crystal may be unstable against a distortion of lower symmetry.", "Through its 8 O, Ca shares faces with 1 Cr and 1 Mo, edges with 4 Ca, 2 Cr and 2 Mo, and corners with 6 Ca, 1 Cr and 1 Mo. Through its 6 O, Cr shares faces with 2 Ca, edges with 4 Ca, and corners with 2 Ca and 6 Mo. Through its 6 O, Mo shares faces with 2 Ca, edges with 4 Ca, and corners with 2 Ca and 6 Cr.", "Against the structure on which the magnetic orders were first compared, the change to the lowest one's structure strains the crystal by up to 2.0% and shifts atoms by up to 0.07 Å.", "Occupations of the d shells' natural orbitals, out of 1 for each spin, with U = 1 eV on Cr and 2.7 eV on Mo: Cr, majority 0.98, 0.97 × 2, 0.30, 0.29 and minority 0.25, 0.24, 0.13, 0.11, 0.10; Mo, majority 0.97, 0.40, 0.37, 0.36, 0.34 and minority 0.38, 0.37, 0.32, 0.30, 0.25.", "The electrons with a U may settle in several states, and this is the lowest that a search found in this cell.", "The band gap is indirect, from the zone-boundary point k = (0.5, 0.5, 0) to Γ. The least direct gap lies at the zone-boundary point k = (0.5, 0.5, −0.5). Here k is in the reciprocal axes of the conventional cell.", "The search for the ground state also went on from the structure and moments of another calculation of this crystal, which had ended lower than its usual starts, and whose times aren't counted here. That calculation began from its own structure, in space group P2_1/c, which may have been a measured one."]}, "run_times": {"relaxation_and_ground_state": ["The learned potential PET-OMat, first guess at the structure, which DFT may not use (20 atoms): 9 s on 4 vCPUs (AMD EPYC).", "r²SCAN+U single point, 2 runs (20 atoms): 17 s (90 k-points, light settings) and 21 s (36 k-points, spin-polarised) on 4 vCPUs (AMD EPYC).", "r²SCAN+U single point, 26 runs (spin-polarised): from 9 s (20 atoms, 100 k-points, light settings) to 84 s (40 atoms, 96 k-points) on 16 vCPUs (AMD EPYC), summing to 11 min.", "r²SCAN+U search for the lowest filling of the orbitals (20 atoms, 12 k-points, spin-polarised, light settings): 5.8 min on 4 vCPUs (AMD EPYC).", "r²SCAN+U search for the lowest filling of the orbitals, 2 runs (spin-polarised, light settings): 23 s (20 atoms, 12 k-points) and 34 s (40 atoms, 8 k-points) on 16 vCPUs.", "r²SCAN+U relaxation, 4 runs (spin-polarised): from 24 s (20 atoms, 90 k-points, 6 steps) to 58 s (40 atoms, 24 k-points, 9 steps) on 16 vCPUs (AMD EPYC), summing to 2.6 min.", "r²SCAN+U single point, 5 runs (20 atoms, spin-polarised): from 6 s (24 k-points, light settings) to 2.5 min (200 k-points) on 16 vCPUs (Intel Xeon), summing to 3.8 min.", "r²SCAN+U relaxation, 2 runs (20 atoms, 90 k-points, spin-polarised): 23 s (2 steps) and 83 s (8 steps) on 16 vCPUs (Intel Xeon).", "r²SCAN+U single point with band energies, 2 runs (20 atoms, 200 k-points, spin-polarised): 54 s (bands at 83 k-points) and 65 s (bands at 295 k-points) on 16 vCPUs (Intel Xeon).", "Together these used 6.4 vCPU-hours."]}}